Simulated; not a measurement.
{"series": "Ions by the loss of X from Al(py)X3, in the gas", "what_changes": "the ligand X", "about": "These values are gathered from the members' own records, and the series may have further members that aren't given here. A pair of members is compared in the methods that have both. The methods disagree on it if two put it in opposite orders, each by more than any stated margin, and it's otherwise too close to tell if one is within that margin. Signs are counted likewise. A percentage is null where the mean size is within the margin. Agreement between methods doesn't show that they're right.", "quantities": [{"quantity": "the threshold at 0 K of dissociative attachment, with the electron on what is lost, in eV", "methods_and_checks": ["A threshold is the least energy that an electron has to bring for the parts at rest, with no barrier or resonance calculated, and a negative one means that the step gives out energy. Single points in PySCF, in a triple-zeta basis with diffuse functions (quadruple zeta for CCSD(T)), on ωB97X-D3(BJ) structures, with a shared spin–orbit shift and, unless the value is vertical, zero-point energy. A member may never have been made. Each ion has the lowest form that any start reached. Other isomers weren't searched for, and may lie lower. Thresholds of attachment aren't checked against measurements."], "members": [{"member": "e⁻ + AlH3(py) → AlH2(py) + H⁻ (X = H)", "ωB97M-V": 2.62, "PBE0-D3(BJ)": 2.6, "r²SCAN-D4": 2.5, "B2GP-PLYP-D3(BJ)": 2.92, "CCSD(T)": 2.7}, {"member": "e⁻ + AlMe3(py) → AlMe2(py) + CH3⁻ (X = Me)", "ωB97M-V": 3.08, "PBE0-D3(BJ)": 3.04, "r²SCAN-D4": 2.95, "B2GP-PLYP-D3(BJ)": 3.22, "CCSD(T)": 3.1}, {"member": "e⁻ + AlF3(py) → AlF2(py) + F⁻ (X = F)", "ωB97M-V": 3.88, "PBE0-D3(BJ)": 3.65, "r²SCAN-D4": 3.69, "B2GP-PLYP-D3(BJ)": 3.78, "CCSD(T)": 3.86}, {"member": "e⁻ + AlCl3(py) → AlCl2(py) + Cl⁻ (X = Cl)", "ωB97M-V": 1.88, "PBE0-D3(BJ)": 1.69, "r²SCAN-D4": 1.65, "B2GP-PLYP-D3(BJ)": 1.82, "CCSD(T)": 1.84}, {"member": "e⁻ + AlBr3(py) → AlBr2(py) + Br⁻ (X = Br)", "ωB97M-V": 1.38, "PBE0-D3(BJ)": 1.2, "r²SCAN-D4": 1.13, "B2GP-PLYP-D3(BJ)": 1.35, "CCSD(T)": 1.31}], "agreement": {"margin": 0.05, "all methods": {"on_each_member's_sign": {"agree": 5, "disagree": 0}, "on_each_pair's_order": {"agree": 10, "disagree": 0}}, "PBE0-D3(BJ) against ωB97M-V": {"on_each_member's_sign": {"agree": 5, "disagree": 0}, "on_each_pair's_order": {"agree": 10, "disagree": 0}, "mean_difference": -0.132, "mean_absolute_difference_as_percent_of_the_mean_size": 5.1, "mean_absolute_difference_in_changes_between_members_as_percent_of_their_mean_size": 9.2}, "r²SCAN-D4 against ωB97M-V": {"on_each_member's_sign": {"agree": 5, "disagree": 0}, "on_each_pair's_order": {"agree": 10, "disagree": 0}, "mean_difference": -0.184, "mean_absolute_difference_as_percent_of_the_mean_size": 7.2, "mean_absolute_difference_in_changes_between_members_as_percent_of_their_mean_size": 5.8}, "B2GP-PLYP-D3(BJ) against ωB97M-V": {"on_each_member's_sign": {"agree": 5, "disagree": 0}, "on_each_pair's_order": {"agree": 10, "disagree": 0}, "mean_difference": 0.05, "mean_absolute_difference_as_percent_of_the_mean_size": 4.9, "mean_absolute_difference_in_changes_between_members_as_percent_of_their_mean_size": 16.1}, "CCSD(T) against ωB97M-V": {"on_each_member's_sign": {"agree": 5, "disagree": 0}, "on_each_pair's_order": {"agree": 10, "disagree": 0}, "mean_difference": -0.006, "mean_absolute_difference_as_percent_of_the_mean_size": 1.8, "mean_absolute_difference_in_changes_between_members_as_percent_of_their_mean_size": 5.8}}}, {"quantity": "the threshold at 0 K of dissociative ionisation, in eV", "methods_and_checks": ["A threshold is the least energy that an electron has to bring for the parts at rest, with no barrier or resonance calculated, and a negative one means that the step gives out energy. Single points in PySCF, in a triple-zeta basis with diffuse functions (quadruple zeta for CCSD(T)), on ωB97X-D3(BJ) structures, with a shared spin–orbit shift and, unless the value is vertical, zero-point energy. A member may never have been made. Each ion has the lowest form that any start reached. Other isomers weren't searched for, and may lie lower. The check that follows covers only the members that are marked as within it. On 16 measured thresholds of dissociative ionisation (of halomethanes, three hydrides and three carbonyls), ωB97M-V is off by a mean of 0.25 eV (2.1%), which passes the limit of 3% that was set beforehand, as do its trends."], "members": [{"member": "e⁻ + AlH3(py) → AlH2(py)⁺ + H + 2 e⁻ (X = H)", "ωB97M-V": 8.58, "PBE0-D3(BJ)": 8.52, "r²SCAN-D4": 8.63, "B2GP-PLYP-D3(BJ)": 8.49, "CCSD(T)": 8.65}, {"member": "e⁻ + AlMe3(py) → AlMe2(py)⁺ + CH3 + 2 e⁻ (X = Me)", "ωB97M-V": 8.03, "PBE0-D3(BJ)": 7.96, "r²SCAN-D4": 7.89, "B2GP-PLYP-D3(BJ)": 7.94, "CCSD(T)": 8.09}, {"member": "e⁻ + AlF3(py) → AlF2(py)⁺ + F + 2 e⁻ (X = F)", "ωB97M-V": 12.64, "PBE0-D3(BJ)": 12.53, "r²SCAN-D4": 12.68, "B2GP-PLYP-D3(BJ)": 12.65, "CCSD(T)": 12.77}, {"member": "e⁻ + AlCl3(py) → AlCl2(py)⁺ + Cl + 2 e⁻ (X = Cl)", "ωB97M-V": 10.82, "PBE0-D3(BJ)": 10.79, "r²SCAN-D4": 10.85, "B2GP-PLYP-D3(BJ)": 10.77, "CCSD(T)": 10.85}, {"member": "e⁻ + AlBr3(py) → AlBr2(py)⁺ + Br + 2 e⁻ (X = Br)", "ωB97M-V": 9.96, "PBE0-D3(BJ)": 10.02, "r²SCAN-D4": 10.07, "B2GP-PLYP-D3(BJ)": 9.99, "CCSD(T)": 10.04}], "agreement": {"margin": 0.05, "all methods": {"on_each_member's_sign": {"agree": 5, "disagree": 0}, "on_each_pair's_order": {"agree": 10, "disagree": 0}}, "PBE0-D3(BJ) against ωB97M-V": {"on_each_member's_sign": {"agree": 5, "disagree": 0}, "on_each_pair's_order": {"agree": 10, "disagree": 0}, "mean_difference": -0.042, "mean_absolute_difference_as_percent_of_the_mean_size": 0.7, "mean_absolute_difference_in_changes_between_members_as_percent_of_their_mean_size": 3.3}, "r²SCAN-D4 against ωB97M-V": {"on_each_member's_sign": {"agree": 5, "disagree": 0}, "on_each_pair's_order": {"agree": 10, "disagree": 0}, "mean_difference": 0.018, "mean_absolute_difference_as_percent_of_the_mean_size": 0.7, "mean_absolute_difference_in_changes_between_members_as_percent_of_their_mean_size": 4.5}, "B2GP-PLYP-D3(BJ) against ωB97M-V": {"on_each_member's_sign": {"agree": 5, "disagree": 0}, "on_each_pair's_order": {"agree": 10, "disagree": 0}, "mean_difference": -0.038, "mean_absolute_difference_as_percent_of_the_mean_size": 0.5, "mean_absolute_difference_in_changes_between_members_as_percent_of_their_mean_size": 3.0}, "CCSD(T) against ωB97M-V": {"on_each_member's_sign": {"agree": 5, "disagree": 0}, "on_each_pair's_order": {"agree": 10, "disagree": 0}, "mean_difference": 0.074, "mean_absolute_difference_as_percent_of_the_mean_size": 0.7, "mean_absolute_difference_in_changes_between_members_as_percent_of_their_mean_size": 1.9}}}, {"quantity": "the threshold at 0 K of dissociative attachment, with the electron on what remains, in eV", "methods_and_checks": ["A threshold is the least energy that an electron has to bring for the parts at rest, with no barrier or resonance calculated, and a negative one means that the step gives out energy. Single points in PySCF, in a triple-zeta basis with diffuse functions (quadruple zeta for CCSD(T)), on ωB97X-D3(BJ) structures, with a shared spin–orbit shift and, unless the value is vertical, zero-point energy. A member may never have been made. Each ion has the lowest form that any start reached. Other isomers weren't searched for, and may lie lower. Thresholds of attachment aren't checked against measurements."], "members": [{"member": "e⁻ + AlH3(py) → AlH2(py)⁻ + H (X = H)", "note": "The triplet of AlH2(py)⁻ lies too close to its singlet to be sure of its spin. In ωB97M-V, AlH2(py)⁻ is a mixture of spins (⟨S²⟩ is 0.91, against 0.00 for a pure singlet), and no energy is corrected for that.", "ωB97M-V": 2.89, "PBE0-D3(BJ)": 2.51, "r²SCAN-D4": 2.47, "B2GP-PLYP-D3(BJ)": 2.87, "CCSD(T)": 2.79}, {"member": "e⁻ + AlMe3(py) → AlMe2(py)⁻ + CH3 (X = Me)", "note": "The triplet of AlMe2(py)⁻ lies too close to its singlet to be sure of its spin. In ωB97M-V, AlMe2(py)⁻ is a mixture of spins (⟨S²⟩ is 0.92, against 0.00 for a pure singlet), and no energy is corrected for that.", "ωB97M-V": 2.91, "PBE0-D3(BJ)": 2.55, "r²SCAN-D4": 2.35, "B2GP-PLYP-D3(BJ)": 2.83, "CCSD(T)": 2.75}, {"member": "e⁻ + AlF3(py) → AlF2(py)⁻ (as loosely held pieces) + F (X = F)", "note": "AlF2(py)⁻ has 1 stretched or broken Al–N bond (6.50 Å). Without the long bond, its pieces are AlF2 (Hirshfeld charge -0.88) and C5H5N (Hirshfeld charge -0.12). So this value isn't comparable with an intact ion's. In PBE0-D3(BJ) and r²SCAN-D4 the first search's form of AlF2(py)⁻ is lower than the one given, by up to 0.36 eV.", "ωB97M-V": 6.03, "PBE0-D3(BJ)": 5.93, "r²SCAN-D4": 6.22, "B2GP-PLYP-D3(BJ)": 6.2, "CCSD(T)": 6.15}, {"member": "e⁻ + AlCl3(py) → AlCl2(py)⁻ (as loosely held pieces) + Cl (X = Cl)", "note": "AlCl2(py)⁻ has 1 stretched or broken Al–N bond (7.51 Å). Without the long bond, its pieces are AlCl2 (Hirshfeld charge -0.87) and C5H5N (Hirshfeld charge -0.13). So this value isn't comparable with an intact ion's. The methods disagree on the spin of AlCl2(py)⁻: the triplet is lower in r²SCAN-D4, by up to 0.15 eV. The relaxed AlCl2(py)⁻ is taken as the singlet in every method.", "ωB97M-V": 3.93, "PBE0-D3(BJ)": 3.96, "r²SCAN-D4": 4.15, "B2GP-PLYP-D3(BJ)": 4.05, "CCSD(T)": 3.98}, {"member": "e⁻ + AlBr3(py) → AlBr2(py)⁻ (as loosely held pieces) + Br (X = Br)", "note": "AlBr2(py)⁻ has 1 stretched or broken Al–N bond (7.69 Å). Without the long bond, its pieces are AlBr2 (Hirshfeld charge -0.86) and C5H5N (Hirshfeld charge -0.13). So this value isn't comparable with an intact ion's. The methods disagree on the spin of AlBr2(py)⁻: the triplet is lower in r²SCAN-D4, by up to 0.05 eV. The relaxed AlBr2(py)⁻ is taken as the singlet in every method.", "ωB97M-V": 2.92, "PBE0-D3(BJ)": 3.05, "r²SCAN-D4": 3.23, "B2GP-PLYP-D3(BJ)": 3.12, "CCSD(T)": 3.03}], "agreement": {"margin": 0.05, "all methods": {"on_each_member's_sign": {"agree": 5, "disagree": 0}, "on_each_pair's_order": {"agree": 7, "disagree": 0, "too_close_to_tell": 3}}, "PBE0-D3(BJ) against ωB97M-V": {"on_each_member's_sign": {"agree": 5, "disagree": 0}, "on_each_pair's_order": {"agree": 7, "disagree": 0, "too_close_to_tell": 3}, "mean_difference": -0.136, "mean_absolute_difference_as_percent_of_the_mean_size": 5.4, "mean_absolute_difference_in_changes_between_members_as_percent_of_their_mean_size": 19.3}, "r²SCAN-D4 against ωB97M-V": {"on_each_member's_sign": {"agree": 5, "disagree": 0}, "on_each_pair's_order": {"agree": 7, "disagree": 0, "too_close_to_tell": 3}, "mean_difference": -0.052, "mean_absolute_difference_as_percent_of_the_mean_size": 9.1, "mean_absolute_difference_in_changes_between_members_as_percent_of_their_mean_size": 32.6}, "B2GP-PLYP-D3(BJ) against ωB97M-V": {"on_each_member's_sign": {"agree": 5, "disagree": 0}, "on_each_pair's_order": {"agree": 7, "disagree": 0, "too_close_to_tell": 3}, "mean_difference": 0.078, "mean_absolute_difference_as_percent_of_the_mean_size": 3.2, "mean_absolute_difference_in_changes_between_members_as_percent_of_their_mean_size": 10.3}, "CCSD(T) against ωB97M-V": {"on_each_member's_sign": {"agree": 5, "disagree": 0}, "on_each_pair's_order": {"agree": 7, "disagree": 0, "too_close_to_tell": 3}, "mean_difference": 0.004, "mean_absolute_difference_as_percent_of_the_mean_size": 2.9, "mean_absolute_difference_in_changes_between_members_as_percent_of_their_mean_size": 10.5}}}]}